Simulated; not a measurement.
{"property": "capture of carriers at a defect's level", "host": "monoclinic HfO₂", "formula": "HfO2", "space_group": "P2_1/c", "defect": "Sn on a site of Hf next to Sn on a site of Hf", "symbol": "Sn_Hf–Sn_Hf", "level": "(0/-1)", "series": ["Capture at the levels of Sn_Hf–Sn_Hf in monoclinic HfO₂", "Capture at the (0/-1) level of Sn_Hf in monoclinic HfO₂, alone and with a neighbouring defect"], "method": "Every value is calculated by DFT, and not measured, in our plane-wave PAW DFT code. Each is under its method's name: the screened hybrid HSE06; DD-r²SCAN, which is r²SCAN with a share of 1/ε∞ = 0.22 of unscreened exact exchange; the middle-range hybrid HISS; or plain r²SCAN, whose gap is too narrow. The cell has 144 sites, on r²SCAN's lattice, with one mean-value k-point and smooth cutoffs centred on 510 eV (HSE06 and HISS) and 540 eV (DD-r²SCAN and r²SCAN). Each charge's start came from a search of many sites, shapes and spins in r²SCAN and HSE06, on an earlier build. HSE06 relaxed those starts. To find two states that a downhill path joins, one charge's structure is then given the other charge and relaxed. Each method relaxed both states at those spins, and followed each along the line through the minima, with closed shells kept unpolarised. Lower electronic states were searched for at both minima's structures, and not at the other points. The points take a looser SCF tolerance than the default, which moved a test's energy by under 0.2 meV. Where the carrier leaves its orbital on the defect, the difference of the two curves is extended as a straight line. Levels have Kumagai and Oba's correction (Phys. Rev. B 89, 195205), and count from that method's own band edges. The ions beyond the cell are added, as a second vibration that a point charge displaces, to the relaxation energies, Huang–Rhys factors, light, barriers and cross-sections. Cross-sections follow Alkauskas, Yan and Van de Walle (Phys. Rev. B 90, 075202), on each method's anharmonic curves. All take HSE06's electron–phonon coupling with the bands within 26 meV of the edge, uncorrected for the cell's charge, and a point charge's Sommerfeld factor at HSE06's harmonic mean mass. That analysis is by our own code. There is no spin–orbit coupling, dispersion term, vibrational entropy or narrowing of the gap by vibrations.", "lab_check": {"result": "This kind missed most of the marks that were set before it was compared with measurements. Only its levels passed. The figures are HSE06's, mostly for Si, Ge and GaN, and no gate oxide or silicon nitride was checked.", "levels": "Passed in HSE06 and DD-r²SCAN, and missed in the other two. 55 of 57 were found, and missed by 0.13 eV on average (10% of the gap), and by up to 0.67. DD-r²SCAN's missed by 0.13, HISS's by 0.18 and r²SCAN's by 0.28. Differences within a host missed by 0.14 eV, which is 90% of their mean size, though those over 0.2 eV had the right sign in 93% of pairs. The only three in oxides (Ga₂O₃ and ZnO) were all about 0.4 eV too shallow (34 to 71% of their depth). HSE06's gaps of GaN and AlN are 8% too narrow, and the other hybrids' 5 to 16% too wide. Oxides' gaps may be further off.", "relaxation_energies": "Missed. 20 were too large by 0.17 eV on average (53% of the measured mean), as an offset and not a factor, and the other hybrids' were larger still. In GaN about 0.07 eV of that comes from how the measured ones are defined. Changes within a host were good to 28%, and those over 0.1 eV had the right sign in 96% of pairs. Ten phonon energies were 37% too low, largely as they leave out the ions beyond the cell.", "light": "Missed. All 16 energies were too low, by 0.45 eV on average (17%; DD-r²SCAN's missed by 12% and HISS's by 11%) and by up to 1.3 in ZnO, though changes over 0.2 eV within a host all had the right sign. Ten widths in GaN were within 11% on average, but their order was unreliable.", "cross_sections": "Missed badly. 30 of 44 got a value. The 16 that release under three times their relaxation energy were off by a median factor of 10, and by up to 10⁵. The other 14 were off by a median factor of about 6,000, and by up to 10¹⁰ or more, nearly all too low, as were all 7 at attractive centres.", "barriers": "Missed. The cross-sections' own had a value for only 11, which missed by 0.02 eV on average, or as much as their size. Of the 16 classical barriers on the curves, 8 were under 0.1 eV, and the rest were 0.12 to 2.3 eV. So a high barrier or a small cross-section here doesn't show that the real capture is slow."}, "known_error": "A random sample, of 69 levels of 25 defects, was repeated in HSE06 in a cell about twice as large, at one k-point. In gaps over 2 eV the levels moved by 0.3% of the gap on average, the relaxation energies by 1.5% of their mean and the barriers by 5% of theirs. In narrower gaps those were 1.3%, 7% and 27%, the last mostly in a few cases. Cross-sections typically moved under twofold, but at worst by over 10⁵ (in Ge). By the later, fuller set of those repeats, about one in nine distances between the minima, and one in seven Huang–Rhys factors, moved by 10% or more. Searching 26 crossings in all coordinates changed their barriers by about 20% of their mean, and lowered 5 by over 0.1 eV. In a small cell, VASP's HSE06 repeated 172 sums of the two relaxation energies to 0.3% of their mean in the wider gaps, and to 0.5% in the narrower. In one more it ended in another electronic state, and was 55% higher. A barrier that rests on an extended curve is rough. Searching 61 defects again, with three times the random moves, found a lower state at 7 of their 183 stable charges (4%).", "definitions": "Q is the mass-weighted distance along the straight line from the higher charge's minimum (x = 0) to the lower's (x = 1). A charge's relaxation energy is its energy at the other's structure above its own minimum. Its phonon energy is from the cell's curvature along Q about that minimum, and its Huang–Rhys factor counts the phonons in its relaxation. A barrier on the curves is the least classical energy at which the two states meet, with the carrier at its band's edge. Tunnelling or a crossing off the line can make a real activation energy far lower, and a repulsive centre's field adds to it. Marcus's is (released − λ)²/4λ, for the mean relaxation energy λ, where the two are within twofold. A capture is inverted if it releases more than the final charge's relaxation energy. Light's energies are vertical ones, between the level and that band's edge. They're given where they lie in the gap and both charges keep the carrier on the defect, and don't show that it glows. A width is at half height, for a Gaussian. It takes one vibration along the line for all those in the cell, and so is narrower than they would give wherever soft and stiff ones both take part. A cross-section is for direct capture by many phonons alone, into one final structure, and is the coefficient over √(3kT/m), with the density-of-states mass. It leaves out capture through excited or hydrogen-like states, other vibrations, Auger capture and light, so a real one can be far larger. The carrier is taken to be in its band, though many oxides trap holes by themselves. A host's atom between the sites, with an empty site beside it, has sometimes just swung aside by about 1 Å, with its bonds whole. A small v is a vacancy.", "notes_with_values_in_HSE06_unless_they_name_another_method": ["In this host HSE06 traps a hole with no defect, about 0.11 eV from its band's edge. So a defect binds one only by as much as its level is deeper than that.", "Some of these results are doubtful; see the notes after them."], "band_gap_eV": {"HSE06": 5.72, "DD-r²SCAN": 6.58, "HISS": 6.58, "r²SCAN": 4.59}, "level_above_valence_band_eV": {"HSE06": 4.7, "DD-r²SCAN": 5.26, "HISS": 5.46, "r²SCAN": 3.93}, "distance_between_the_minima_u½Å": {"HSE06": 2.12, "DD-r²SCAN": 2.28, "HISS": 2.37, "r²SCAN": 1.92}, "longest_move_of_an_atom_Å": {"HSE06": 0.21, "DD-r²SCAN": 0.22, "HISS": 0.24, "r²SCAN": 0.19}, "part_of_each_relaxation_energy_from_ions_beyond_the_cell_eV": 0.28, "states": [{"charge": 0, "net_spin_μB": 0, "structure_in_HSE06": "One Sn lies on a 7-fold site of Hf, with 7 O at 2.02 to 2.41 Å. One Sn lies on a 7-fold site of Hf, with 7 O at 2.03 to 2.41 Å. Those two atoms are 3.96 Å apart.", "relaxation_energy_eV": {"HSE06": 1.35, "DD-r²SCAN": 1.47, "HISS": 1.58, "r²SCAN": 1.18}, "phonon_energy_meV": {"HSE06": 49, "DD-r²SCAN": 49, "HISS": 49, "r²SCAN": 49}, "Huang_Rhys_factor": {"HSE06": 25.0, "DD-r²SCAN": 28.0, "HISS": 30.0, "r²SCAN": 22.0}}, {"charge": -1, "net_spin_μB": 1, "structure_in_HSE06": "One Sn lies on a 7-fold site of Hf, with 7 O at 2.06 to 2.49 Å. One Sn lies on a 7-fold site of Hf, with 7 O at 2.03 to 2.51 Å. Those two atoms are 4.00 Å apart.", "relaxation_is_a_rough_one_from_an_extended_curve_in": "r²SCAN", "relaxation_energy_eV": {"HSE06": 0.95, "DD-r²SCAN": 1.04, "HISS": 1.15, "r²SCAN": 0.79}, "phonon_energy_meV": {"HSE06": 40, "DD-r²SCAN": 39, "HISS": 40, "r²SCAN": 38}, "Huang_Rhys_factor": {"HSE06": 20.0, "DD-r²SCAN": 23.0, "HISS": 25.0, "r²SCAN": 17.0}}], "electron_capture": {"reaction": "Sn_Hf–Sn_Hf(0) + e⁻ → Sn_Hf–Sn_Hf(-1)", "centre": "neutral", "energy_released_eV": {"HSE06": 1.02, "DD-r²SCAN": 1.32, "HISS": 1.12, "r²SCAN": 0.65}, "barrier_rests_on_an_extended_curve_in": "HSE06, DD-r²SCAN, HISS and r²SCAN", "barrier_on_the_curves_eV": {"HSE06": 0.0, "DD-r²SCAN": 0.01, "HISS": 0.01, "r²SCAN": 0.01}, "Marcus's_barrier_eV": {"HSE06": 0.0, "DD-r²SCAN": 0.0, "HISS": 0.01, "r²SCAN": 0.03}, "emitted_light_eV": {"HSE06": 0.07, "DD-r²SCAN": 0.28}, "absorbed_light_that_frees_the_carrier_eV": {"HSE06": 2.37, "DD-r²SCAN": 2.79, "HISS": 2.7, "r²SCAN": 1.83}, "direct_multiphonon_cross_section_at_300_K_cm²": {"HSE06": 1.3e-14, "DD-r²SCAN": 1.2e-14, "HISS": 1.2e-14, "r²SCAN": 9.6e-15}, "its_range_among_the_hybrids_in_decades": 0.0, "in_HSE06": {"coupling_eV_per_u½Å": 0.032, "coupling_taken_at": "Sn_Hf–Sn_Hf(-1)", "Sommerfeld_factor_at_300_K": 1.0, "coefficient_at_300_K_cm³_per_s": 1.2e-07, "cross_section_cm²": {"150 K": 2e-14, "450 K": 9.7e-15}, "its_activation_energy_near_300_K_eV": -0.02}}, "hole_capture": {"reaction": "Sn_Hf–Sn_Hf(-1) + h⁺ → Sn_Hf–Sn_Hf(0)", "centre": "attractive", "energy_released_eV": {"HSE06": 4.7, "DD-r²SCAN": 5.26, "HISS": 5.46, "r²SCAN": 3.93}, "barrier_on_the_curves_eV": {"HSE06": "over 2.5", "DD-r²SCAN": "over 2.5", "HISS": "over 2.5"}, "Marcus's_barrier_eV": {"HSE06": "over 2.5", "DD-r²SCAN": "over 2.5", "HISS": "over 2.5", "r²SCAN": 2.21}, "emitted_light_eV": {"HSE06": 3.35, "DD-r²SCAN": 3.79, "HISS": 3.88, "r²SCAN": 2.75}, "its_width_at_0_K_eV": {"HSE06": 0.62, "DD-r²SCAN": 0.63, "HISS": 0.64, "r²SCAN": 0.6}, "absorbed_light_that_frees_the_carrier_eV": {"HSE06": 5.65, "DD-r²SCAN": 6.3}, "doubts_on_the_cross_section": "In HSE06 the capture releases over three times its relaxation energy, where one vibration gives far too little, and other routes usually take over. An attractive centre often captures much faster through its hydrogen-like states.", "direct_multiphonon_cross_section_at_300_K_cm²": {"HSE06": "under 1e-24", "DD-r²SCAN": "under 1e-24", "HISS": "under 1e-24", "r²SCAN": "under 1e-24"}, "in_HSE06": {"coupling_eV_per_u½Å": 0.011, "coupling_taken_at": "Sn_Hf–Sn_Hf(-1)", "Sommerfeld_factor_at_300_K": 15.0}}, "agreement_between_methods": {"the_level_lies": {"in the gap's upper half": "HSE06, DD-r²SCAN, HISS and r²SCAN"}, "the_lower_barrier_on_the_curves_is": {"the electron's": "HSE06, DD-r²SCAN, HISS and r²SCAN"}, "the_electron's_capture_is": {"inverted": "HSE06 and DD-r²SCAN", "not inverted": "HISS and r²SCAN"}, "the_hole's_capture_is": {"inverted": "HSE06, DD-r²SCAN, HISS and r²SCAN"}, "range_of_λ_among_the_hybrids_as_percent_of_its_mean": 17}, "atoms_in_HSE06": {"orbital_that_takes_the_carrier": "By Löwdin's projections at x = 0.5 and one k-point, which can make like atoms differ, it has 42% on Sn1 (mostly s) and 6% on O5 (mostly p), and 4% on the half of the atoms that is furthest from the defect.", "bonds_and_near_distances_that_change_most_Å_from_0_to_-1": ["O9–Sn1 2.117 → 2.361", "O5–Sn1 2.084 → 2.292", "O6–Sn1 2.254 → 2.435", "O5–Hf2 2.315 → 2.165", "O12–Sn2 2.407 → 2.509", "Hf1–O9 2.288 → 2.194"], "columns": "atom | place at x = 0, in Å from the defect's middle | move to x = 1, in Å | moments at x = 0 and 1, in μB | Bader charges likewise", "nearest_atoms": ["Sn1 | 0.22 -1.47 -1.31 | 0.05 -0.01 -0.02 | 0.00 0.40 | 2.62 2.09", "Sn2 | -0.22 1.47 1.31 | 0.00 0.00 0.02 | 0.00 0.01 | 2.62 2.61", "O1 | 1.92 -0.42 -1.06 | 0.09 -0.01 0.01 | 0.00 0.06 | -1.34 -1.35", "O2 | 1.50 0.41 1.56 | 0.00 0.00 0.00 | 0.00 0.00 | -1.35 -1.35", "O3 | 0.89 2.98 0.52 | -0.02 0.00 0.00 | 0.00 0.00 | -1.35 -1.35", "O4 | 1.32 -2.99 -2.09 | 0.03 -0.08 -0.02 | 0.00 0.06 | -1.35 -1.35", "O5 | -0.48 -0.10 -2.73 | -0.05 0.14 -0.13 | 0.00 0.09 | -1.37 -1.38", "O6 | -0.89 0.10 -0.13 | -0.08 0.10 0.05 | 0.00 0.04 | -1.36 -1.35", "O7 | 0.51 2.16 3.16 | 0.00 0.00 0.01 | 0.00 0.00 | -1.35 -1.36", "O8 | 0.94 -2.16 0.55 | 0.01 -0.02 0.04 | 0.00 0.04 | -1.35 -1.35", "O9 | -1.35 -2.57 -0.42 | -0.12 -0.12 0.13 | 0.00 0.06 | -1.39 -1.40", "O10 | -1.79 2.59 2.20 | 0.00 0.00 -0.01 | 0.00 0.00 | -1.39 -1.39", "O11 | -1.32 -0.04 2.45 | 0.00 -0.01 0.03 | 0.00 0.00 | -1.39 -1.39", "O12 | -1.43 2.59 -0.43 | -0.03 0.07 -0.05 | 0.00 0.00 | -1.39 -1.39", "Hf1 | -0.24 -3.67 1.25 | -0.03 0.00 0.01 | 0.00 0.01 | 2.77 2.76", "Hf2 | 0.62 1.50 -3.98 | -0.02 -0.01 -0.01 | 0.00 0.01 | 2.77 2.77"]}, "curves_in_HSE06": {"columns": "x | Q in u½Å | the cell's energy in eV above its own minimum, of Sn_Hf–Sn_Hf(0) | of Sn_Hf–Sn_Hf(-1). Brackets mark a point that the curve leaves out, as one charge's electrons are changing their state there or before it, and a dash one that wasn't obtained.", "points": ["-1.23 | -2.60 | 2.638 | –", "-0.94 | -1.99 | 1.431 | –", "-0.65 | -1.37 | 0.628 | (1.480)", "-0.34 | -0.73 | 0.164 | (0.986)", "0.00 | 0.00 | 0.000 | (0.666)", "0.25 | 0.53 | 0.077 | 0.429", "0.50 | 1.06 | 0.292 | 0.205", "0.75 | 1.59 | 0.628 | 0.053", "1.00 | 2.12 | 1.068 | 0.000", "1.41 | 3.00 | 1.991 | 0.143", "1.84 | 3.91 | 3.183 | 0.595", "2.30 | 4.88 | 4.662 | 1.392", "2.79 | 5.92 | 6.466 | 2.591"]}, "host_crystal": {"primitive_cell_Å": ["5.1136 0.0000 -0.0068", "0.0000 5.1816 0.0000", "-0.8647 0.0000 5.2237"], "supercell_matrix": [[-1, 2, -1], [1, 2, 1], [2, -1, -1]], "nearest_image_Å": 12.4, "means_over_directions_in_r²SCAN": {"optical_permittivity": 4.55, "static_permittivity": 17.6, "mean_longitudinal_optical_phonon_meV": 83}, "masses_of_one_band_and_valley_in_HSE06": {"electron": {"density_of_states": 1.6, "harmonic_mean": 1.3}, "hole": {"density_of_states": 3.1, "harmonic_mean": 2.7}}}, "notes_on_the_results": {"notes_with_values_in_HSE06_unless_they_name_another_method": ["This Sn_Hf–Sn_Hf(0) lies 0.03 eV above the lowest that was found at that charge. The level between the two charges' lowest states is at 4.73 eV from the valence band's edge.", "Sn_Hf–Sn_Hf(-1) is never the lowest charge (a negative U), by at least 0.25 eV: 0 and -2 are equal at 4.48 eV from the valence band's edge.", "In HSE06, DD-r²SCAN and HISS the carrier changes its orbital on the defect between the minima. The curves keep to one orbital, so barriers beyond that change are less sure."]}, "run_times": ["HSE06 relaxation and search for lower electronic states in our DFT code, 3 runs (144 atoms): 28 to 33 s each on one H100.", "HSE06 in our DFT code: both charges' relaxations, the points of both curves, and the searches for lower electronic states (144 atoms): 204 s on one H100.", "HSE06 relaxation of the perfect supercell, and band edges in the primitive cell, in our DFT code (144 atoms): 19 s on one H200.", "HSE06 electron–phonon couplings with the band edges in our DFT code (144 atoms): 167 s on one H100.", "DD-r²SCAN in our DFT code: both charges' relaxations, the points of both curves, and the searches for lower electronic states (144 atoms): 254 s on one H100.", "DD-r²SCAN relaxation of the perfect supercell, and band edges in the primitive cell, in our DFT code (144 atoms): 17 s on one H200.", "HISS in our DFT code: both charges' relaxations, the points of both curves, and the searches for lower electronic states (144 atoms): 266 s on one H100.", "HISS relaxation of the perfect supercell, and band edges in the primitive cell, in our DFT code (144 atoms): 49 s on one H200.", "r²SCAN in our DFT code: both charges' relaxations, the points of both curves, and the searches for lower electronic states (144 atoms): 1,198 s on 32 vCPUs (AMD EPYC 9755).", "r²SCAN relaxation of the perfect supercell, and band edges in the primitive cell, in our DFT code (144 atoms): 20 s on 32 vCPUs (AMD EPYC)."]}